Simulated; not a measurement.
{"title": "On bare MgO(100), one Mg atom takes 2 Cl and then 2 CO", "sort": "ligand addition", "process": "A model of a step in thermal atomic layer etching. Materials and reagents are varied systematically, so this pair needn't be a known or workable etch.", "surface": "bare MgO(100). The reacting atom is one of the top Mg atoms, chosen for its low coordination. It starts with 5 O as neighbours.", "notation": "Each energy is that of its equation's right side less the left, so it's negative where energy is released. What isn't in square brackets is a gas.", "series": [{"series": "On oxides, a metal atom takes 2 Cl and then 2 CO", "what_changes": "the surface", "here": "bare MgO(100)"}, {"series": "On the (100) face of a rock-salt oxide, a metal atom takes 2 Cl and then 2 CO", "what_changes": "the compound", "here": "MgO"}, {"series": "On bare MgO(100), one Mg atom takes 2 Cl and then 2 of a neutral base", "what_changes": "the ligand", "here": "CO"}, {"series": "On bare MgO(100), one Mg atom takes 2 Cl and then one CO after another", "what_changes": "their number", "here": 2}], "method": {"slab": "The slab was cut from the bulk crystal, with 3 planes, of which the lowest is held. Its back is bare and relaxed. For this record DFT relaxed all but the 32 held atoms of the slab's 96 (Mg₄₈O₄₈), in a periodic cell of 11.87 by 11.87 Å at 90° (1.41 nm²) that is 25 Å high.", "dft": "Plane-wave PAW DFT in our DFT code, with a cutoff of 570 eV (around which the plane waves fade out), the Γ point alone, Gaussian smearing of 0.02 eV and a dipole correction. Each gas is one molecule in a box, at the same cutoff. Structures were converged on r²SCAN+rVV10's own forces, to 0.03 eV/Å unless a doubt says otherwise, by our optimiser, in which a learned potential only chooses the next point. Each energy is then a single point with a search for lower electronic states, magnetic ones included. The values in HSE06-D3(BJ), rev-vdW-DF2, RPBE and ωB97M-V are such single points on r²SCAN+rVV10's structures, and not those methods' own minima or saddles. RPBE has no dispersion term, so can put a state that dispersion binds, as it does a large adsorbed molecule, far too high.", "search": "Each changed surface was searched with the potential PET-MAD-S 1.6, learned from r²SCAN without spin, with D3(BJ) added, in 528 to 768 relaxations from random starts, short hot dynamics, ligands placed anew, hops of anions and hops of protons. Only forms in which every ligand is whole and bonded to the reacting atom, and no other metal atom has moved by over 1.6 Å, were counted. Those counts include a deeper search, from new starts and with more moves of anions, for the surface with 2 Cl and 1 CO on its Mg atom and 2 H on its O atoms and the surface without its Mg atom and with 2 H in its place. Some of its starts had the Cl and OH where other ligands' searches had put them. The vacancy was also searched without the limit on moves, which gained 0.1 eV at most. Molecules' shapes and spins were searched with the learned potential OrbMol-v2. DFT relaxed the lowest one or few of each, and its own lowest is given. A lower form may exist.", "crystal": "The bulk crystal is MgO in the space group Fm-3m, relaxed in r²SCAN+rVV10, with a 8×8×8 mesh of k-points."}, "known_errors": ["This sort of step hasn't been checked against measurements on surfaces.", "A search with twice the effort and another seed led DFT to a form of one of the changed surfaces over 0.1 eV lower in 11 of 46 repeated cases (by up to 1.33 eV). Those repeats were made without any deeper search. On halides, slabs with 1.5 to 2.1 times the atoms changed 12 cases' energies by 0.076 eV on average (2.1% of their mean size), and by at most 0.22. VASP, on the same structures and where it found the same total moments, changed 26 cases' energies by 0.035 eV on average (1.3% of their mean size), and by at most 0.18. A finer k-mesh changed 24 cases' energies by 0.007 eV on average (0.2% of their mean size), and by at most 0.08.", "With two or more ligands on the atom, one search alone can miss a far lower form. ", "Molecules and crystals passed our check of the changes between like cases, against measured or tabulated enthalpies, which include the vibrations that these energies lack. r²SCAN+rVV10's mean errors, with their shares of the enthalpies' mean size, were 0.17 eV (5%) for 19 sublimations of halides, 0.10 eV (9%) for 13 gaseous dimers and adducts, 0.31 eV (33%) for 9 gas reactions that each exchange two to four F for Cl (half of it from InF₃ alone) and 0.33 eV (35%) for 4 reactions that form gaseous acetylacetonates. In the first two groups its values mostly lie above the enthalpies. On r²SCAN+rVV10's structures the four shares were 4, 8, 50 and 52% in HSE06-D3(BJ); 11, 10, 39 and 46% in rev-vdW-DF2; 43, 42, 41 and 53% in RPBE; 4, 5, 35 and 24% in ωB97M-V.", "Energies are electronic ones, extrapolated to no smearing, with no zero-point, thermal or entropy terms and no spin–orbit coupling. They hold for this slab and coverage, and the slab's size wasn't varied for this case.", "These are differences between minima. No barrier was calculated, nor any decomposition of the ligands, and each gas is the one written molecule, though some would condense or form larger ones."], "values": [{"quantity": "energy of the whole removal from this site", "definition": "[the starting surface] + 2 HCl + 2 CO → [the surface without its Mg atom and with 2 H in its place] + MgCl₂(CO)₂", "eV": {"r²SCAN+rVV10": 0.12, "HSE06-D3(BJ)": 0.41, "rev-vdW-DF2": 0.22, "RPBE": 0.22, "ωB97M-V": 0.31}, "agreement": "The 4 methods with dispersion agree on the sign, and span 0.29 eV, at least twice the size of r²SCAN+rVV10's value. RPBE, without dispersion, has the same sign as r²SCAN+rVV10."}, {"quantity": "energy of the whole removal from the bulk crystal", "definition": "[one Mg atom's share of the bulk crystal] + 2 HCl + 2 CO → MgCl₂(CO)₂ + H₂O", "eV": {"r²SCAN+rVV10": 0.57, "HSE06-D3(BJ)": 0.77, "rev-vdW-DF2": 0.48, "RPBE": 0.0, "ωB97M-V": 0.7}, "agreement": "The 4 methods with dispersion agree on the sign, and span 0.29 eV, or 51% of r²SCAN+rVV10's value."}], "notes": ["DFT gave no minimum for the Mg atom with 2 Cl and 2 CO on it. As it relaxed the proposed forms, a ligand was no longer bonded to the reacting atom. So the values that need it aren't given.", "In the search for the surface with 2 Cl and 1 CO on its Mg atom and 2 H on its O atoms, DFT met a form 0.76 eV lower in which a ligand was no longer bonded to the reacting atom. That form was passed over, so the state may be metastable."], "states": {"about": "All of these are r²SCAN+rVV10's, unless a key names another method. An atom's number is its place in the cell, and a bonded neighbour is any atom within about 1.3 times the sum of the covalent radii. A slab's gap and edges are those of the whole thin slab at its k-points, surface states and underside included, so they aren't the material's own. Where a molecule has no bound empty level, its LUMO is a state of its box. The dipole is the whole cell's, and is positive where its positive end is on top. Numbers differ from state to state. Positions are those of the reacting atom, its ligands and their bonded neighbours, or of the atoms around a vacancy, with the vacuum along +z.", "each": [{"state": "the starting surface", "formula": "Mg₄₈O₄₈", "bonded_neighbours_Å": {"Mg74": "O58 2.08, O90 2.10, O89 2.10, O85 2.10, O86 2.10"}, "bonds_that_tie_it_to_the_surface_Å": {"Mg74": [2.08, 2.1, 2.1, 2.1, 2.1]}, "bader_charges_e": {"Mg74": 1.74}, "gap_eV": {"r²SCAN+rVV10": 4.09, "HSE06-D3(BJ)": 4.89}, "band_edges_from_the_vacuum_eV": {"r²SCAN+rVV10": {"highest_filled": -5.45, "lowest_empty": -1.36}, "HSE06-D3(BJ)": {"highest_filled": -6.1, "lowest_empty": -1.22}}, "dipole_e_Å": 0.0, "positions_Å": "O58 5.91 2.96 8.12; Mg74 5.91 2.96 10.20; O85 4.43 1.48 10.24; O86 4.43 4.44 10.24; O89 7.40 1.48 10.24; O90 7.40 4.44 10.24"}, {"state": "the surface with 2 Cl and 1 CO on its Mg atom and 2 H on its O atoms", "formula": "Mg₄₈CH₂O₄₉Cl₂", "other_starts_relaxed_by_dft_lie_higher_by_eV": [0.03], "bonded_neighbours_Å": {"Mg74": "O89 2.00, O85 2.11, Cl98 2.36, Cl97 2.44, C100 2.37", "H99": "O90 0.98", "H102": "O86 0.97"}, "bonds_that_tie_it_to_the_surface_Å": {"Mg74": [2.0, 2.11]}, "ligands'_bonds_to_metal_atoms_Å": ["Cl: Cl97–Mg74 2.44, Cl97–Mg78 2.82", "Cl: Cl98–Mg73 2.57, Cl98–Mg74 2.36", "CO: C100–Mg74 2.37"], "rise_from_its_starting_place_Å": 1.41, "bader_charges_e": {"Mg74": 1.73, "Cl97": -0.82, "Cl98": -0.86, "C100": 1.12, "sum over the ligands": -1.74}, "gap_eV": {"r²SCAN+rVV10": 3.58, "HSE06-D3(BJ)": 4.81}, "dipole_e_Å": -0.73}, {"state": "CO", "formula": "CO", "bader_charges_e": {"C1": 1.21}}, {"state": "the surface without its Mg atom and with 2 H in its place", "formula": "Mg₄₇H₂O₄₈", "other_starts_relaxed_by_dft_lie_higher_by_eV": [0.28], "bonded_neighbours_Å": {"H96": "O84 0.97", "H97": "O89 0.97", "O89": "H97 0.97, Mg78 2.12, Mg42 2.19, Mg74 2.20, Mg77 2.20", "O84": "H96 0.97, Mg69 2.12, Mg37 2.19, Mg70 2.20, Mg73 2.20", "O58": "Mg10 2.01, Mg42 2.04, Mg37 2.04, Mg38 2.06, Mg41 2.06", "O88": "Mg76 2.01, Mg73 2.05, Mg77 2.05, Mg41 2.10", "O85": "Mg71 2.01, Mg70 2.05, Mg74 2.05, Mg38 2.10"}, "gap_eV": {"r²SCAN+rVV10": 3.96, "HSE06-D3(BJ)": 4.78}, "dipole_e_Å": 0.04, "positions_Å": "O58 5.91 2.96 8.05; O84 4.41 1.46 10.28; O85 4.33 4.55 10.27; O88 7.50 1.37 10.27; O89 7.42 4.46 10.28; H96 5.07 2.12 10.54; H97 6.75 3.80 10.54"}, {"state": "MgCl₂(CO)₂", "formula": "MgC₂O₂Cl₂", "bonded_neighbours_Å": {"Mg1": "Cl3 2.21, Cl2 2.21, C6 2.35, C4 2.35"}, "bader_charges_e": {"Mg1": 1.72, "Cl2": -0.84, "Cl3": -0.84, "C4": 1.13, "C6": 1.13}, "homo_lumo_gap_eV": {"r²SCAN+rVV10": 3.6, "HSE06-D3(BJ)": 4.71}, "positions_Å": "Mg1 7.73 7.33 7.98; Cl2 6.45 7.57 6.19; Cl3 8.64 6.12 9.59; C4 6.82 9.07 9.27; O5 6.29 9.83 9.90; C6 9.67 8.39 7.19; O7 10.62 8.79 6.75"}, {"state": "HCl", "formula": "HCl", "bonded_neighbours_Å": {"H1": "Cl2 1.28"}, "bader_charges_e": {"H1": 0.29, "Cl2": -0.29}}, {"state": "H₂O", "formula": "H₂O", "bonded_neighbours_Å": {"H1": "O2 0.96"}, "bader_charges_e": {"H1": 0.57, "O2": -1.14}}]}, "run_times": ["r²SCAN+rVV10 relaxation in our DFT code, with the learned potential PET-MAD choosing the steps, 12 runs (96 to 104 atoms): 30 to 210 s each on 16 vCPUs (AMD EPYC, Intel Xeon).", "r²SCAN+rVV10 single point in our DFT code, with a search for lower electronic states, 12 runs (96 to 104 atoms): 42 to 169 s each on 16 vCPUs (AMD EPYC, Intel Xeon).", "search for low forms with the learned potential PET-MAD and D3(BJ), 22 runs (97 to 124 atoms): 858 to 2,909 s each on 16 vCPUs (AMD EPYC, Intel Xeon).", "search for low forms with the learned potential PET-MAD and D3(BJ) (96 atoms): 1,757 s on 32 vCPUs (AMD EPYC).", "rev-vdW-DF2 single point in our DFT code, with a search for lower electronic states, 4 runs (96 to 102 atoms): 24 to 88 s each on 16 vCPUs (AMD EPYC, Intel Xeon 6975P-C).", "RPBE single point in our DFT code, with a search for lower electronic states, 4 runs (96 to 102 atoms): 19 to 35 s each on 16 vCPUs (AMD EPYC).", "HSE06-D3(BJ) single point in our DFT code, with a search for lower electronic states, 2 runs (96 to 102 atoms): 13 to 16 s each on one H100.", "ωB97M-V single point in our DFT code, with a search for lower electronic states, 3 runs (96 to 97 atoms): 21 to 29 s each on one H200.", "ωB97M-V single point in our DFT code, with a search for lower electronic states (102 atoms): 34 s on one H100.", "search for a molecule's low forms with the learned potential OrbMol-v2, 4 runs (2 to 7 atoms): 7 to 22 s each on 8 vCPUs (AMD EPYC).", "r²SCAN+rVV10 relaxation of a molecule in our DFT code, with the learned potential OrbMol-v2 choosing the steps, 4 runs (2 to 7 atoms): 11 to 23 s each on 16 vCPUs (AMD EPYC).", "r²SCAN+rVV10 single point of a molecule in our DFT code, with a search for lower electronic states, 4 runs (2 to 7 atoms): 32 to 90 s each on 8 vCPUs (AMD EPYC, AMD EPYC 9755).", "rev-vdW-DF2 single point of a molecule in our DFT code, with a search for lower electronic states, 4 runs (2 to 7 atoms): 18 to 58 s each on 8 vCPUs (AMD EPYC, Intel Xeon).", "RPBE single point of a molecule in our DFT code, with a search for lower electronic states, 4 runs (2 to 7 atoms): 9 to 31 s each on 8 vCPUs (AMD EPYC, AMD EPYC 9755).", "HSE06-D3(BJ) single point of a molecule in our DFT code, with a search for lower electronic states, 3 runs (2 to 3 atoms): 17 to 20 s each on 8 vCPUs (AMD EPYC).", "ωB97M-V single point of a molecule in our DFT code, with a search for lower electronic states, 3 runs (2 to 3 atoms): 60 to 92 s each on 8 vCPUs (AMD EPYC).", "HSE06-D3(BJ) single point in our DFT code, with a search for lower electronic states, 2 runs (97 atoms): 15 to 19 s each on one H200.", "HSE06-D3(BJ) single point of a molecule in our DFT code, with a search for lower electronic states (7 atoms): 32 s on 16 vCPUs (Intel Xeon).", "ωB97M-V single point of a molecule in our DFT code, with a search for lower electronic states (7 atoms): 157 s on 16 vCPUs (AMD EPYC 9755).", "r²SCAN+rVV10 single point of the bulk crystal in our DFT code, with a search for lower electronic states (2 atoms): 5 s on 16 vCPUs (AMD EPYC).", "rev-vdW-DF2 single point of the bulk crystal in our DFT code, with a search for lower electronic states (2 atoms): 4 s on 16 vCPUs (AMD EPYC).", "RPBE single point of the bulk crystal in our DFT code, with a search for lower electronic states (2 atoms): 4 s on 16 vCPUs (AMD EPYC).", "HSE06-D3(BJ) single point of the bulk crystal in our DFT code, with a search for lower electronic states (2 atoms): 14 s on one H200.", "ωB97M-V single point of the bulk crystal in our DFT code, with a search for lower electronic states (2 atoms): 16 s on one H100."]}